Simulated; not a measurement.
{"formula": "LaOSe", "space_group": "Cmce", "property": "orbital make-up of the electronic states", "method": {"name": "r²SCAN, with Löwdin's projections of the states", "program": "our DFT code", "known_error": "In our tests on 61 crystals, our DFT code and VASP agreed within 0.05 eV on a centre and 1 point on a share nine times in ten, but another choice of orbitals often changes a share by 10 to 60% of itself, and typically moves a centre by 0.1 eV, or by 0.3 for an early metal's d and 0.7 for a metal's p."}, "notes": ["Our DFT code projects the states on free atoms' orbitals, made orthogonal by Löwdin's method, and our own script averages over energy, so counts and shares are approximate.", "A shell's centre is the mean energy of the middle 80% of its filled states, over all its element's atoms, and its marks are the means around their 10% and 90% points. Its count includes its share of the bonds, so a formally empty shell has one too.", "What a shell has below the lowest energy that is counted, as in the 2s bands of N, O and F, is left out, so its count can be short.", "Energies are from the valence-band top, and states are counted down to −12 eV. A shell may have gaps between its marks, so its centre is a mean and needn't be a level. Weight in a distant band can pull a mark far out, and the centre too.", "The shares of the highest filled and the lowest empty state are means over any states that are degenerate with them. Those within 0.3 eV can differ, since a flatter band nearby can outweigh that state.", "The rest of the states lies in shells that aren't named, such as most elements' outer s, or in no orbital, as between the atoms. Most metals' empty p shells aren't projected on, so their neighbours' counts and shares take in part of that weight.", "The d shell of La is wide enough to take in part of the neighbours' states, so its weight in the filled states can be too high.", "The f shell of La is empty in the free atom, so its count is mixed in from other states, and its weight in the filled states depends much on the projection.", "r²SCAN puts the empty f levels of La too low, so their share of the lowest empty states can be too high.", "These states are calculated without spin–orbit coupling, which would split Se 4p."], "values": {"filled_shells": {"La 5d": {"electrons_per_atom": 1.2, "centre_eV": -4.08, "lower_mark_eV": -5.0, "upper_mark_eV": -2.4}, "La 4f": {"electrons_per_atom": 0.2, "centre_eV": -3.29, "lower_mark_eV": -4.4, "upper_mark_eV": -1.6}, "O 2p": {"electrons_per_atom": 4.7, "centre_eV": -3.93, "lower_mark_eV": -4.6, "upper_mark_eV": -3.1}, "Se 4p": {"electrons_per_atom": 4.2, "centre_eV": -3.34, "lower_mark_eV": -5.6, "upper_mark_eV": -1.6}}, "shares_within_0.3_eV_of_the_valence_band_top_percent": {"Se 4p": 85, "La 5d": 9, "La 4f": 4, "the rest": 1}, "shares_within_0.3_eV_of_the_conduction_band_bottom_percent": {"Se 4p": 63, "La 5d": 15, "La 4f": 6, "O 2p": 1, "the rest": 14}, "shares_of_the_highest_filled_state_percent": {"Se 4p": 86, "La 5d": 8, "La 4f": 5}, "shares_of_the_lowest_empty_state_percent": {"Se 4p": 62, "La 5d": 17, "La 4f": 5, "O 2p": 1, "the rest": 15}}, "structure": {"cell": {"a": 13.621, "b": 6.086, "c": 6.082}, "sites": [["La", "8d", 0.1666, 0, 0], ["O", "8e", 0.25, 0.2432, 0.25], ["Se", "8f", 0, 0.1385, 0.6392]], "relaxed_in": "r²SCAN", "starting_structure": "a calculated one, made by putting other elements into a structure from the Materials Project or the Crystallography Open Database and relaxing it with the learned potential PET-OMat"}, "ground_state": {"method": "r²SCAN", "program": "our DFT code", "energy_above_hull_meV_per_atom": 29, "magnetic_order": "none"}, "notes_on_the_results": {"notes": ["The remaining notes are on the crystal's structure and ground state.", "At its size, the gap in r²SCAN is typically 20 to 40% too narrow, by our tests, and can be under half the real one."]}, "run_times": {"this_property": ["Our DFT code, r²SCAN single point with density of states (12 atoms, 180 k-points, 900-point k-mesh for the density of states): 29 s on 16 vCPUs (AMD EPYC)."]}}